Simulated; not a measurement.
{"series": "on α-cristobalite SiO₂(101) with 4.9 single silanols per nm²: first M(iPr-amd)₂ binds at O–H and loses iPr-amd as HiPr-amd; and in this step H₂O replaces the grafted group's iPr-amd with OH, releasing HiPr-amd", "what_changes": "the central atom M", "about": "These values are gathered from the members' own records, and the series may have further members that aren't given here. A pair of members is compared in the methods that have both. The methods disagree on it if two put it in opposite orders, each by more than any stated margin, and it's otherwise too close to tell if one is within that margin. Signs are counted likewise. A percentage is null where the mean size is within the margin. Agreement between methods doesn't show that they're right.", "quantities": [{"quantity": "the barrier from the lowest earlier minimum on the surface to the saddle, in eV"}, {"quantity": "the largest rise on the whole way from the reactants to the products, any desorption included, in eV", "methods_and_checks": ["Plane-wave PAW DFT on slabs in the DFT code, with no zero-point terms. A learned potential proposed the structures, r²SCAN+rVV10 converged them, and any other method is a single point on those. This sort of step missed our check against measurements. Against 4 measured apparent activation energies, of silanes with silica's OH and of water with Al–CH₃, with zero-point terms added, r²SCAN+rVV10 was off by 0.27 eV on average (31% of their mean size), and too low in 2. On the same structures the error was 0.26 eV (30%) in HSE06-D3(BJ), 0.28 eV (33%) in rev-vdW-DF2, 0.48 eV (56%) in RPBE. Of 5 differences over 0.3 eV between those cases, r²SCAN+rVV10 had the right sign in 3, and was off by 0.45 eV (55%) on average. One reference was measured in supercritical CO₂, and one is our slope through two measured rates. No barrier of a metal precursor, or on a nitride, was checked. As a rough test of energies, one molecule's ligand exchanges in r²SCAN+rVV10 released this share of a whole cycle's measured heat, which includes the film's condensation: 72% for Al₂O₃. RPBE has no dispersion term, so can put a state that dispersion binds, as it does a large adsorbed molecule, far too high. The methods' agreement is therefore also counted without it."], "members": [{"member": "Co", "note": "Its own record lists a doubt. Its path was built on a form of the surface that lies above the prepared one, by 0.41 eV in r²SCAN+rVV10.", "r²SCAN+rVV10": 1.89, "HSE06-D3(BJ)": 1.85, "rev-vdW-DF2": 1.56, "RPBE": 0.37, "ωB97M-V": 1.96}, {"member": "Fe", "note": "Its own record lists a doubt.", "r²SCAN+rVV10": 1.83, "HSE06-D3(BJ)": 1.81, "rev-vdW-DF2": 1.66, "RPBE": 0.56, "ωB97M-V": 1.77}, {"member": "Mn", "note": "Its value was withheld."}, {"member": "Ni", "note": "No path was found."}], "agreement": {"margin": 0.03, "all methods but RPBE": {"on_each_member's_sign": {"agree": 2, "disagree": 0}, "on_each_pair's_order": {"agree": 0, "disagree": 1}}, "all methods": {"on_each_member's_sign": {"agree": 2, "disagree": 0}, "on_each_pair's_order": {"agree": 0, "disagree": 1}}, "HSE06-D3(BJ) against r²SCAN+rVV10": {"on_each_member's_sign": {"agree": 2, "disagree": 0}, "on_each_pair's_order": {"agree": 1, "disagree": 0}, "mean_difference": -0.03, "mean_absolute_difference_as_percent_of_the_mean_size": 1.6, "mean_absolute_difference_in_changes_between_members_as_percent_of_their_mean_size": 33.3}, "rev-vdW-DF2 against r²SCAN+rVV10": {"on_each_member's_sign": {"agree": 2, "disagree": 0}, "on_each_pair's_order": {"agree": 0, "disagree": 1}, "mean_difference": -0.25, "mean_absolute_difference_as_percent_of_the_mean_size": 13.4, "mean_absolute_difference_in_changes_between_members_as_percent_of_their_mean_size": 266.7}, "ωB97M-V against r²SCAN+rVV10": {"on_each_member's_sign": {"agree": 2, "disagree": 0}, "on_each_pair's_order": {"agree": 1, "disagree": 0}, "mean_difference": 0.005, "mean_absolute_difference_as_percent_of_the_mean_size": 3.5, "mean_absolute_difference_in_changes_between_members_as_percent_of_their_mean_size": 216.7}, "RPBE against r²SCAN+rVV10": {"on_each_member's_sign": {"agree": 2, "disagree": 0}, "on_each_pair's_order": {"agree": 0, "disagree": 1}, "mean_difference": -1.4, "mean_absolute_difference_as_percent_of_the_mean_size": 75.0, "mean_absolute_difference_in_changes_between_members_as_percent_of_their_mean_size": 416.7}}}, {"quantity": "the saddle's energy from the gas, in eV"}, {"quantity": "the adsorption energy, in eV"}, {"quantity": "the reaction energy, in eV", "methods_and_checks": ["Plane-wave PAW DFT on slabs in the DFT code, with no zero-point terms. A learned potential proposed the structures, r²SCAN+rVV10 converged them, and any other method is a single point on those. This sort of step missed our check against measurements. Against 4 measured apparent activation energies, of silanes with silica's OH and of water with Al–CH₃, with zero-point terms added, r²SCAN+rVV10 was off by 0.27 eV on average (31% of their mean size), and too low in 2. On the same structures the error was 0.26 eV (30%) in HSE06-D3(BJ), 0.28 eV (33%) in rev-vdW-DF2, 0.48 eV (56%) in RPBE. Of 5 differences over 0.3 eV between those cases, r²SCAN+rVV10 had the right sign in 3, and was off by 0.45 eV (55%) on average. One reference was measured in supercritical CO₂, and one is our slope through two measured rates. No barrier of a metal precursor, or on a nitride, was checked. As a rough test of energies, one molecule's ligand exchanges in r²SCAN+rVV10 released this share of a whole cycle's measured heat, which includes the film's condensation: 72% for Al₂O₃. RPBE has no dispersion term, so can put a state that dispersion binds, as it does a large adsorbed molecule, far too high. The methods' agreement is therefore also counted without it."], "members": [{"member": "Co", "note": "Its own record lists a doubt. Its path was built on a form of the surface that lies above the prepared one, by 0.41 eV in r²SCAN+rVV10.", "r²SCAN+rVV10": 0.54, "HSE06-D3(BJ)": 0.63, "rev-vdW-DF2": 0.45, "RPBE": -0.32, "ωB97M-V": 0.63}, {"member": "Fe", "note": "Its own record lists a doubt.", "r²SCAN+rVV10": 0.31, "HSE06-D3(BJ)": 0.4, "rev-vdW-DF2": 0.28, "RPBE": -0.5, "ωB97M-V": 0.41}, {"member": "Mn", "note": "Its own record lists a doubt.", "r²SCAN+rVV10": 0.5, "HSE06-D3(BJ)": 0.58, "rev-vdW-DF2": 0.42, "RPBE": -0.26, "ωB97M-V": 0.55}, {"member": "Ni", "note": "Its value was withheld."}], "agreement": {"margin": 0.03, "all methods but RPBE": {"on_each_member's_sign": {"agree": 3, "disagree": 0}, "on_each_pair's_order": {"agree": 2, "disagree": 0, "too_close_to_tell": 1}}, "all methods": {"on_each_member's_sign": {"agree": 0, "disagree": 3}, "on_each_pair's_order": {"agree": 2, "disagree": 1}}, "HSE06-D3(BJ) against r²SCAN+rVV10": {"on_each_member's_sign": {"agree": 3, "disagree": 0}, "on_each_pair's_order": {"agree": 3, "disagree": 0}, "mean_difference": 0.0867, "mean_absolute_difference_as_percent_of_the_mean_size": 19.3, "mean_absolute_difference_in_changes_between_members_as_percent_of_their_mean_size": 4.3}, "rev-vdW-DF2 against r²SCAN+rVV10": {"on_each_member's_sign": {"agree": 3, "disagree": 0}, "on_each_pair's_order": {"agree": 2, "disagree": 0, "too_close_to_tell": 1}, "mean_difference": -0.0667, "mean_absolute_difference_as_percent_of_the_mean_size": 14.8, "mean_absolute_difference_in_changes_between_members_as_percent_of_their_mean_size": 26.1}, "ωB97M-V against r²SCAN+rVV10": {"on_each_member's_sign": {"agree": 3, "disagree": 0}, "on_each_pair's_order": {"agree": 3, "disagree": 0}, "mean_difference": 0.08, "mean_absolute_difference_as_percent_of_the_mean_size": 17.8, "mean_absolute_difference_in_changes_between_members_as_percent_of_their_mean_size": 21.7}, "RPBE against r²SCAN+rVV10": {"on_each_member's_sign": {"agree": 0, "disagree": 3}, "on_each_pair's_order": {"agree": 2, "disagree": 1}, "mean_difference": -0.81, "mean_absolute_difference_as_percent_of_the_mean_size": 180.0, "mean_absolute_difference_in_changes_between_members_as_percent_of_their_mean_size": 43.5}}}]}